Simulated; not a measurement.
{"formula": "Na3Sr3GaP4", "space_group": "P6_3mc", "property": "piezoelectric response", "method": {"name": "r²SCAN+rVV10, from the Berry phases and stresses of strained cells, the Born charges and the vibrations at Γ, at 0 K, with the response to a field in r²SCAN", "program": "dft", "known_error": "In our tests of r²SCAN on three crystals like wurtzite, d₃₃ was 2 to 20% from the measured one, and a soft crystal's coefficients, or those whose electrons' and atoms' parts largely cancel, can be much further off."}, "notes": ["The coefficients are the independent ones of one domain, in Voigt's notation, with x along a and y in the plane of a and b. e is for a held strain, and d for a free crystal. Both change sign in the inverted crystal."], "caution": "The crystal's structure or ground state is in some doubt; see the notes after the results.", "structure": {"cell": {"a": 9.335, "c": 7.356}, "sites": [["Na", "6c", 0.1342, 0.8658, 0], ["Sr", "6c", 0.4775, 0.5225, 0.3311], ["Ga", "2b", "1/3", "2/3", 0.7061], ["P", "2b", "1/3", "2/3", 0.0445], ["P", "6c", 0.1904, 0.8096, 0.6117]], "relaxed_in": "r²SCAN+rVV10", "starting_structure": "a measured one from the Crystallography Open Database"}, "values": {"largest_longitudinal_e_C_per_m2": 0.4, "largest_longitudinal_d_pC_per_N": 6.3, "largest_shear_d_pC_per_N": 7.2, "size_of_hydrostatic_d_pC_per_N": 0.0, "largest_longitudinal_g_mV_m_per_N": 45.0, "largest_thickness_coupling_k2_percent": 1.4, "largest_shear_thickness_coupling_k2_percent": 1.2, "largest_clamped_film_e31f_C_per_m2": 0.29, "largest_harvesting_figure_GPa": 0.6, "e_C_per_m2": {"e15": -0.02, "e31": 0.19, "e33": -0.4}, "d_pC_per_N": {"d15": -0.6, "d31": 3.2, "d33": -6.3}, "elastic_constants_GPa": {"C11": 75.8, "C12": 26.6, "C13": 21.8, "C33": 85.3, "C44": 26.7}}, "ground_state": {"method": "r²SCAN+rVV10", "program": "dft", "energy_above_hull_meV_per_atom": 0, "magnetic_order": "none"}, "notes_on_the_results": {"notes": ["The longitudinal e is largest in size along c, at −0.40 C/m². Of that, −0.23 comes from the electrons with the atoms held, and −0.17 from the atoms' shifts, to which the vibration at 196 cm⁻¹ (74% P and 14% Ga, by kinetic energy) gives −0.19.", "A plate's most nearly longitudinal thickness vibration has a coupling k² of up to 1.4%, with the plate's normal along c. Along it, the static permittivity with the cell held is 15.4, and the stiffness against stretching is 85 GPa. A shear thickness vibration's k² is up to 1.2%, with the normal along any direction 38° from c. Its motion is along (x, y, z) = (0.82, 0.00, −0.57) if the normal lies between x and z, with an e of 0.21 C/m² in size and a stiffness at zero field of 29.1 GPa. The static permittivity along that normal is 14.6.", "In a film that its substrate holds in the plane, the transverse coefficient e₃₁,f, which is the charge on its faces for a stretch in the plane, is up to 0.29 C/m² in size, with the film's normal along c. With that normal, e₃₁,f is +0.29 C/m² for any stretch in the plane. Of the +0.29, +0.16 comes from the electrons with the atoms held, and +0.13 from the atoms' shifts, to which the vibration at 196 cm⁻¹ (74% P and 14% Ga, by kinetic energy) gives +0.32. The harvesting figure e₃₁,f²/ε is up to 0.60 GPa, with the normal along c, where the film's relative permittivity is 15.6.", "In size, the largest longitudinal d is 6.3 pC/N, along c. The largest voltage coefficient g of a plate with electrodes on its faces, which is d over the free crystal's permittivity, both along its normal, is 45.0 mV m/N, along c. The largest shear coefficient of any cut is 7.2 pC/N in size, with the field along any direction 36° from c, and the shear in a plane that contains the field. The hydrostatic coefficient, which is the polarisation that an equal pressure on all sides gives, is 0.0 pC/N in size. For a field along the polar axis, in whichever sense gives the larger result, the least of the three principal strain coefficients is −3.2 pC/N.", "The remaining notes are on the crystal's structure and ground state.", "At its size, the gap in r²SCAN+rVV10 is typically 20 to 40% too narrow, by our tests, and can be under half the real one."]}, "run_times": {"this_property": ["r²SCAN+rVV10 finite-difference Γ-point phonons with their ground state (22 atoms, 80 k-points): 3.4 min on 16 vCPUs (AMD EPYC).", "r²SCAN DFPT permittivity and Born charges with their ground state (22 atoms, 80 k-points, further k-points of its own for the field's response): 71 s on 16 vCPUs (AMD EPYC).", "r²SCAN+rVV10 single point with Berry-phase polarisation, 3 runs (22 atoms, 80 k-points): 35 s each on 4 vCPUs (AMD EPYC), summing to 1.8 min.", "r²SCAN+rVV10 single point with Berry-phase polarisation, 2 runs (22 atoms, 80 k-points): 21 to 23 s each on 16 vCPUs (AMD EPYC).", "Together these used 92 vCPU-minutes."]}}